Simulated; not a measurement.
{"formula": "K2AlF5·H2O", "space_group": "Cmcm", "property": "infrared spectrum", "method": {"name": "r²SCAN, from the harmonic vibrations at Γ and the Born charges", "program": "dft", "known_error": "In our tests of r²SCAN on 200 measured infrared and Raman lines of 41 crystals, half of the frequencies were within 1.6% and nine in ten within 7%, soft ones worst, but no intensity was compared with a measurement."}, "notes": ["By symmetry, the optical modes are 9Ag + 8B1g + 5B2g + 8B3g, seen in Raman spectra alone; 10B1u + 11B2u + 7B3u, seen in infrared spectra alone; and 5Au, seen in neither.", "Only a few kinds of bond are examined in naming a mode's motion, so it may also stretch others.", "The lines are at their harmonic, transverse frequencies. Stability away from Γ wasn't calculated. Intensities are areas, averaged over directions and for a mole of the formula as it's written. A relative one has the largest as 100, and is null where symmetry forbids the line. Brackets give the direction of the field that is absorbed. Only the main shares of the kinetic energy are given.", "Harmonic stretches of bonds to H lie several per cent above the real ones.", "The remaining notes are on the crystal's structure and ground state.", "The gap in r²SCAN is typically 20 to 30% too narrow, by our tests."], "caution": "Some of these results are doubtful; see the notes after them.", "values": {"infrared_active_lines": 28, "strongest_line_cm-1": 3617, "its_intensity_km_per_mol": 788, "total_intensity_km_per_mol": 3831, "highest_polar_longitudinal_frequency_cm-1": 3638, "lines": [{"frequency_cm-1": 25, "symmetry": "B1g", "relative_intensity": null, "raman_active": true, "kinetic_energy": "F 81%, K 18%"}, {"frequency_cm-1": 55, "symmetry": "Ag", "relative_intensity": null, "raman_active": true, "kinetic_energy": "F 64%, K 20%"}, {"frequency_cm-1": 56, "symmetry": "B1g", "relative_intensity": null, "raman_active": true, "kinetic_energy": "F 53%, K 28%, O 18%"}, {"frequency_cm-1": 76, "symmetry": "B2g", "relative_intensity": null, "raman_active": true, "kinetic_energy": "F 98%"}, {"frequency_cm-1": 89, "symmetry": "B1g", "relative_intensity": null, "raman_active": true, "kinetic_energy": "K 63%, F 30%"}, {"frequency_cm-1": 93, "symmetry": "B3u (∥ a)", "relative_intensity": 4, "raman_active": false, "kinetic_energy": "K 55%, F 21%, O 15%"}, {"frequency_cm-1": 98, "symmetry": "Ag", "relative_intensity": null, "raman_active": true, "kinetic_energy": "K 76%, F 24%"}, {"frequency_cm-1": 100, "symmetry": "B2u (∥ b)", "relative_intensity": 3, "raman_active": false, "kinetic_energy": "K 78%"}, {"frequency_cm-1": 101, "symmetry": "Au", "relative_intensity": null, "raman_active": false, "kinetic_energy": "K 85%"}, {"frequency_cm-1": 124, "symmetry": "B1u (∥ c)", "relative_intensity": 9, "raman_active": false, "kinetic_energy": "F 53%, K 38%"}, {"frequency_cm-1": 135, "symmetry": "B2g", "relative_intensity": null, "raman_active": true, "kinetic_energy": "K 95%"}, {"frequency_cm-1": 135, "symmetry": "Ag", "relative_intensity": null, "raman_active": true, "kinetic_energy": "K 99%"}, {"frequency_cm-1": 139, "symmetry": "B3u (∥ a)", "relative_intensity": 4, "raman_active": false, "kinetic_energy": "O 69%, K 28%", "motion": "shifts H₂O groups"}, {"frequency_cm-1": 140, "symmetry": "B2u (∥ b)", "relative_intensity": 12, "raman_active": false, "kinetic_energy": "K 64%, F 27%"}, {"frequency_cm-1": 140, "symmetry": "Au", "relative_intensity": null, "raman_active": false, "kinetic_energy": "F 71%"}, {"frequency_cm-1": 143, "symmetry": "B1g", "relative_intensity": null, "raman_active": true, "kinetic_energy": "O 72%, K 22%", "motion": "shifts H₂O groups"}, {"frequency_cm-1": 147, "symmetry": "B1u (∥ c)", "relative_intensity": 3, "raman_active": false, "kinetic_energy": "F 46%, K 22%, O 21%"}, {"frequency_cm-1": 152, "symmetry": "B3u (∥ a)", "relative_intensity": 13, "raman_active": false, "kinetic_energy": "K 78%, F 17%"}, {"frequency_cm-1": 158, "symmetry": "B3g", "relative_intensity": null, "raman_active": true, "kinetic_energy": "K 45%, O 35%"}, {"frequency_cm-1": 159, "symmetry": "B1g", "relative_intensity": null, "raman_active": true, "kinetic_energy": "K 68%, F 32%"}, {"frequency_cm-1": 169, "symmetry": "B3g", "relative_intensity": null, "raman_active": true, "kinetic_energy": "K 52%, O 41%"}, {"frequency_cm-1": 192, "symmetry": "B1u (∥ c)", "relative_intensity": 1, "raman_active": false, "kinetic_energy": "F 64%, O 19%"}, {"frequency_cm-1": 198, "symmetry": "B2u (∥ b)", "relative_intensity": 1, "raman_active": false, "kinetic_energy": "O 44%, F 34%"}, {"frequency_cm-1": 216, "symmetry": "B2u (∥ b)", "relative_intensity": 0, "raman_active": false, "kinetic_energy": "F 92%"}, {"frequency_cm-1": 228, "symmetry": "B3u (∥ a)", "relative_intensity": 1, "raman_active": false, "kinetic_energy": "F 98%"}, {"frequency_cm-1": 230, "symmetry": "B1u (∥ c)", "relative_intensity": 0, "raman_active": false, "kinetic_energy": "F 52%, O 39%"}, {"frequency_cm-1": 233, "symmetry": "Ag", "relative_intensity": null, "raman_active": true, "kinetic_energy": "O 70%, F 17%", "motion": "shifts H₂O groups"}, {"frequency_cm-1": 237, "symmetry": "B2g", "relative_intensity": null, "raman_active": true, "kinetic_energy": "F 97%"}, {"frequency_cm-1": 245, "symmetry": "B2u (∥ b)", "relative_intensity": 0, "raman_active": false, "kinetic_energy": "F 88%"}, {"frequency_cm-1": 251, "symmetry": "B3g", "relative_intensity": null, "raman_active": true, "kinetic_energy": "F 82%"}, {"frequency_cm-1": 272, "symmetry": "B2u (∥ b)", "relative_intensity": 2, "raman_active": false, "kinetic_energy": "F 70%, O 15%"}, {"frequency_cm-1": 324, "symmetry": "B1u (∥ c)", "relative_intensity": 54, "raman_active": false, "kinetic_energy": "Al 62%, F 36%"}, {"frequency_cm-1": 330, "symmetry": "B1g", "relative_intensity": null, "raman_active": true, "kinetic_energy": "F 100%"}, {"frequency_cm-1": 335, "symmetry": "B2g", "relative_intensity": null, "raman_active": true, "kinetic_energy": "F 100%"}, {"frequency_cm-1": 338, "symmetry": "Ag", "relative_intensity": null, "raman_active": true, "kinetic_energy": "F 95%"}, {"frequency_cm-1": 345, "symmetry": "Au", "relative_intensity": null, "raman_active": false, "kinetic_energy": "F 77%, Al 23%"}, {"frequency_cm-1": 351, "symmetry": "B1g", "relative_intensity": null, "raman_active": true, "kinetic_energy": "F 99%"}, {"frequency_cm-1": 365, "symmetry": "B1u (∥ c)", "relative_intensity": 2, "raman_active": false, "kinetic_energy": "F 72%, Al 23%"}, {"frequency_cm-1": 384, "symmetry": "B3u (∥ a)", "relative_intensity": 4, "raman_active": false, "kinetic_energy": "F 81%, Al 17%"}, {"frequency_cm-1": 399, "symmetry": "B2u (∥ b)", "relative_intensity": 5, "raman_active": false, "kinetic_energy": "F 77%, Al 18%"}, {"frequency_cm-1": 405, "symmetry": "B3g", "relative_intensity": null, "raman_active": true, "kinetic_energy": "F 99%", "motion": "stretches Al–F"}, {"frequency_cm-1": 412, "symmetry": "Ag", "relative_intensity": null, "raman_active": true, "kinetic_energy": "F 100%", "motion": "stretches Al–F"}, {"frequency_cm-1": 419, "symmetry": "B3g", "relative_intensity": null, "raman_active": true, "kinetic_energy": "F 98%", "motion": "stretches Al–F"}, {"frequency_cm-1": 458, "symmetry": "B1u (∥ c)", "relative_intensity": 10, "raman_active": false, "kinetic_energy": "H 92%", "motion": "turns H₂O groups"}, {"frequency_cm-1": 523, "symmetry": "B1u (∥ c)", "relative_intensity": 18, "raman_active": false, "kinetic_energy": "F 91%", "motion": "stretches Al–F"}, {"frequency_cm-1": 536, "symmetry": "B2u (∥ b)", "relative_intensity": 0, "raman_active": false, "kinetic_energy": "Al 83%, F 17%", "motion": "stretches Al–F"}, {"frequency_cm-1": 537, "symmetry": "Ag", "relative_intensity": null, "raman_active": true, "kinetic_energy": "F 99%", "motion": "stretches Al–F"}, {"frequency_cm-1": 572, "symmetry": "B3g", "relative_intensity": null, "raman_active": true, "kinetic_energy": "H 79%, F 20%", "motion": "turns H₂O groups"}, {"frequency_cm-1": 591, "symmetry": "B3g", "relative_intensity": null, "raman_active": true, "kinetic_energy": "F 81%, H 18%", "motion": "stretches Al–F"}, {"frequency_cm-1": 627, "symmetry": "B1u (∥ c)", "relative_intensity": 1, "raman_active": false, "kinetic_energy": "Al 59%, F 37%", "motion": "stretches Al–F"}, {"frequency_cm-1": 629, "symmetry": "B2u (∥ b)", "relative_intensity": 61, "raman_active": false, "kinetic_energy": "Al 61%, F 38%", "motion": "stretches Al–F"}, {"frequency_cm-1": 636, "symmetry": "Au", "relative_intensity": null, "raman_active": false, "kinetic_energy": "Al 57%, F 35%", "motion": "stretches Al–F"}, {"frequency_cm-1": 644, "symmetry": "B3u (∥ a)", "relative_intensity": 73, "raman_active": false, "kinetic_energy": "Al 57%, F 34%", "motion": "stretches Al–F"}, {"frequency_cm-1": 686, "symmetry": "B2g", "relative_intensity": null, "raman_active": true, "kinetic_energy": "H 100%", "motion": "turns H₂O groups"}, {"frequency_cm-1": 714, "symmetry": "B1g", "relative_intensity": null, "raman_active": true, "kinetic_energy": "H 95%", "motion": "turns H₂O groups"}, {"frequency_cm-1": 733, "symmetry": "B3u (∥ a)", "relative_intensity": 14, "raman_active": false, "kinetic_energy": "H 87%", "motion": "turns H₂O groups"}, {"frequency_cm-1": 735, "symmetry": "Au", "relative_intensity": null, "raman_active": false, "kinetic_energy": "H 91%", "motion": "turns H₂O groups"}, {"frequency_cm-1": 1656, "symmetry": "B2u (∥ b)", "relative_intensity": 23, "raman_active": false, "kinetic_energy": "H 93%", "motion": "bends H₂O groups"}, {"frequency_cm-1": 1699, "symmetry": "Ag", "relative_intensity": null, "raman_active": true, "kinetic_energy": "H 93%", "motion": "bends H₂O groups"}, {"frequency_cm-1": 3572, "symmetry": "Ag", "relative_intensity": null, "raman_active": true, "kinetic_energy": "H 96%", "motion": "stretches O–H symmetrically"}, {"frequency_cm-1": 3585, "symmetry": "B2u (∥ b)", "relative_intensity": 66, "raman_active": false, "kinetic_energy": "H 96%", "motion": "stretches O–H symmetrically"}, {"frequency_cm-1": 3617, "symmetry": "B1u (∥ c)", "relative_intensity": 100, "raman_active": false, "kinetic_energy": "H 93%", "motion": "stretches O–H antisymmetrically"}, {"frequency_cm-1": 3620, "symmetry": "B3g", "relative_intensity": null, "raman_active": true, "kinetic_energy": "H 92%", "motion": "stretches O–H antisymmetrically"}]}, "structure": {"cell": {"a": 9.045, "b": 7.992, "c": 7.489}, "sites": [["K", "8g", 0.2161, 0.2809, 0.25], ["Al", "4a", 0, 0, 0], ["O", "4c", 0, 0.5315, 0.25], ["H", "8f", 0, 0.3938, 0.6474], ["F", "4c", 0, 0.0016, 0.25], ["F", "8e", 0.1967, 0, 0], ["F", "8f", 0, 0.2238, 0.5]], "relaxed_in": "r²SCAN", "starting_structure": "a measured one from the Crystallography Open Database"}, "ground_state": {"method": "r²SCAN", "program": "dft", "energy_above_hull_meV_per_atom": 0, "magnetic_order": "none"}, "notes_on_the_results": {"notes": ["The Born charges, as means over directions and each element's atoms, are 1.17 for K, 2.81 for Al, −0.93 for O, 0.50 for H and −1.04 for F. A line's dipole needn't follow from the mean Born charges, since their principal values run from −1.67 to −0.77 for F.", "The lowest vibration at Γ, at 25 cm⁻¹, is too near zero to tell whether the crystal would distort."]}, "run_times": {"this_property": ["r²SCAN DFPT Γ-point phonons, permittivity and Born charges with their ground state (22 atoms, 36 k-points, further k-points of its own for the field's response): 30 s on 16 vCPUs (AMD EPYC)."]}}